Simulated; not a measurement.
{"formula": "FrBa2Cr2F11", "space_group": "I4/mmm", "property": "magnetic ground state among collinear orders", "method": {"name": "r²SCAN+U (U = 1 eV on Cr)", "program": "dft", "known_error": "On oxides and halides with a U in our tests, it told rightly whether a magnet has a net moment or is an antiferromagnet in 158 of 184, missed measured ordered moments by 0.3 μB on average, and gave an order to 10 of 11 that really have none."}, "notes": ["The moments are spins alone, and a site's is that within a sphere whose radius is about 0.4 of its atom's shortest bond.", "The values with spin–orbit coupling rest on a further run, with no atom moved and the spins started along c. All the others leave it out.", "Nearly all the compounds of Fr from which the hull is built are copies of like elements' compounds, so a missing competing phase is likelier than usual.", "In our tests on five chlorides and bromides, the gap in r²SCAN with a U was up to 1.5 eV too narrow. We have tested no fluoride, whose gap may be several eV too narrow."], "caution": "Some of these results are doubtful; see the notes after them.", "structure": {"cell": {"a": 6.064, "c": 15.19}, "sites": [["Fr", "2a", 0, 0, 0], ["Ba", "4d", 0, 0.5, 0.25], ["Cr", "4e", 0, 0, 0.3728], ["F", "2b", 0, 0, 0.5], ["F", "4e", 0, 0, 0.2478], ["F", "16m", 0.2221, 0.2221, 0.3643]], "relaxed_in": "r²SCAN+U (U = 1 eV on Cr)", "starting_structure": "a guess, made by putting other elements into another crystal's structure, with its cell estimated from like compounds, by learned potentials and a fit to DFT's volumes"}, "values": {"magnetic_order": "antiferromagnetic", "kind_of_order_is_decided_in_this_method": true, "net_moment_μB_per_formula_unit": 0.0, "site_moments_μB": {"Cr": [2.39, -2.39]}, "with_spin_orbit": {"sizes_of_spin_moments_μB": {"Cr": 2.39}}, "without_it_on_the_same_k_points": {"sizes_of_spin_moments_μB": {"Cr": 2.39}}, "list_of_orders": [{"order": "the ground state's order (spins opposed in all of the Cr–Cr pairs at 3.86 Å, all at 5.68 Å and none at 6.06 Å)", "energy_meV_per_magnetic_atom": -9.8}, {"order": "spins opposed in all of the Cr–Cr pairs at 3.86 Å, half at 5.68 Å and half at 6.06 Å", "energy_meV_per_magnetic_atom": -9.8}, {"order": "spins opposed in all of the Cr–Cr pairs at 3.86 Å, half at 5.68 Å and all at 6.06 Å", "energy_meV_per_magnetic_atom": -9.7}, {"order": "spins opposed in all of the Cr–Cr pairs at 3.86 Å, none at 5.68 Å and none at 6.06 Å", "energy_meV_per_magnetic_atom": -9.6}, {"order": "parallel spins", "energy_meV_per_magnetic_atom": 0}]}, "ground_state": {"method": "r²SCAN+U", "program": "dft", "energy_above_hull_meV_per_atom": 0}, "notes_on_the_results": {"notes": ["By their coarse meshes of k-points, the list's energies can be several meV off.", "Spins are opposed in all of the Cr–Cr pairs at 3.86 Å. The spins form alternating (001) layers, 3.9 Å apart. The pairs that F bridges at over 140° are Cr–F–Cr at 3.86 Å (180°), all opposed.", "This is the lowest state found from nine collinear starts. The list's distances and energies, per Cr, are from rougher runs with fewer k-points, on the structure relaxed from parallel spins. With the full k-points, and relaxed only where that promised a gain, this state lies 9.8 meV per Cr below parallel spins. Relaxing this order promised next to no gain, so its structure is the one to which the parallel start relaxed. The list leaves out further states, from −0.1 up."]}}